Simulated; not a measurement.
{"formula": "InMoO4F", "space_group": "C2/m", "property": "Seebeck coefficient against doping and temperature", "of": {"carriers": "holes"}, "method": {"name": "Boltzmann equation at a constant relaxation time, on r²SCAN's bands with spin–orbit coupling", "program": "The DFT code and BoltzTraP2 26.3.1", "known_error": "In our only tests with gaps over 1 eV in r²SCAN, on three oxides and TiCoSb, whose gaps reach 2.2 eV, it fell short of all 14 measured coefficients, typically by a third."}, "notes": ["BoltzTraP2 interpolated the bands from 215 k-points that symmetry leaves distinct, and misses further points near the edges by about 1 meV.", "Each mass is that of one parabolic band with as many holes and the same conductivity or Seebeck coefficient.", "The values without an axis are for grains of all orientations side by side. In so low a symmetry the axes are the conductivity's principal ones, which are found anew at each doping and temperature.", "While one sign of carrier conducts, the coefficient depends on how the relaxation time changes with energy, and not on its length. The second set of values has scattering in proportion to the density of states, which in doped crystals missed measurements by more, nearly always falling short, and sometimes had the wrong sign.", "Doping only moves the Fermi level in the static crystal's bands, which is crude at 10²¹ per cm³. Phonon drag and polarons are left out, and whether the crystal can be so doped or so heated isn't calculated.", "The remaining notes are on the crystal's structure and ground state.", "In a wide-gap oxide of Ti, V, Nb, Ta, Mo or W, the gap in r²SCAN is typically 0 to 15% below the measured edge of absorption, by our tests."], "caution": "Some of these results are doubtful; see the notes after them.", "structure": {"cell": {"a": 9.12, "b": 7.111, "c": 8.346, "beta": 118.08}, "sites": [["In", "4i", 0.1782, 0, 0.1925], ["Mo", "4i", 0.3617, 0, 0.7035], ["O", "4i", 0.2234, 0, 0.468], ["O", "4i", 0.4331, 0, 0.2636], ["O", "8j", 0.1721, 0.2986, 0.1957], ["F", "4i", 0.0833, 0, 0.9089]], "relaxed_in": "r²SCAN", "starting_structure": "a calculated one from the Alexandria database"}, "values": {"net_doping_per_cm3": [1e+18, 1e+19, 1e+20, 1e+21], "seebeck_coefficient_microvolt_per_K": {"300 K": [758, 560, 362, 171], "600 K": [815, 617, 418, 220], "900 K": [847, 649, 450, 252]}, "seebeck_coefficient_with_scattering_by_density_of_states_microvolt_per_K": {"300 K": [719, 520, 324, 138], "600 K": [783, 585, 387, 189], "900 K": [819, 620, 422, 223]}, "seebeck_coefficient_by_axis_microvolt_per_K": {"best conducting": {"300 K": [756, 558, 360, 170], "600 K": [818, 619, 421, 223], "900 K": [850, 652, 453, 255]}, "second": {"300 K": [778, 580, 382, 186], "600 K": [818, 620, 421, 219], "900 K": [842, 644, 446, 245]}, "third": {"300 K": [740, 542, 344, 150], "600 K": [803, 605, 407, 210], "900 K": [846, 648, 450, 253]}}, "conductivity_over_relaxation_time_1e18_per_ohm_m_s": {"300 K": [0.005, 0.05, 0.5, 4.9], "600 K": [0.004, 0.04, 0.4, 3.8], "900 K": [0.0029, 0.029, 0.29, 2.7]}, "conductivity_over_relaxation_time_by_axis_1e18_per_ohm_m_s": {"best conducting": {"300 K": [0.0079, 0.079, 0.79, 7.6], "600 K": [0.0062, 0.062, 0.62, 5.9], "900 K": [0.0046, 0.046, 0.46, 4.3]}, "second": {"300 K": [0.0039, 0.039, 0.39, 4.2], "600 K": [0.0034, 0.034, 0.34, 3.3], "900 K": [0.0024, 0.024, 0.24, 2.3]}, "third": {"300 K": [0.0034, 0.034, 0.33, 3.0], "600 K": [0.0023, 0.023, 0.23, 2.1], "900 K": [0.0016, 0.016, 0.16, 1.5]}}, "fermi_level_below_the_valence_band_top_eV": {"300 K": [-0.17, -0.11, -0.05, 0.03], "600 K": [-0.39, -0.27, -0.15, -0.02], "900 K": [-0.63, -0.46, -0.28, -0.09]}, "conductivity_mass_in_electron_masses": {"300 K": [5.6, 5.6, 5.6, 5.7], "600 K": [7.1, 7.1, 7.1, 7.5], "900 K": [9.8, 9.8, 9.8, 10]}, "seebeck_mass_in_electron_masses": {"300 K": [7.8, 7.8, 7.7, 7.4], "600 K": [6.0, 6.0, 6.0, 5.7], "900 K": [5.2, 5.2, 5.1, 5.0]}, "highest_power_factor_over_relaxation_time_1e10_W_per_m_K2_s": {"300 K": 14, "600 K": 18, "900 K": 17}, "doping_at_that_power_factor_per_cm3": {"300 K": 1e+21, "600 K": 1e+21, "900 K": 1e+21}, "seebeck_coefficient_at_that_power_factor_microvolt_per_K": {"300 K": 171, "600 K": 220, "900 K": 252}, "gap_of_these_bands_eV": 4.39}, "ground_state": {"method": "r²SCAN", "program": "dft", "energy_above_hull_meV_per_atom": 11, "magnetic_order": "none"}, "notes_on_the_results": {"notes": ["The holes are so heavy that they may hop rather than move in bands, which the calculation assumes.", "The bands have a gap of 4.39 eV, against a gap of 4.39 eV without spin–orbit coupling.", "Within 0.3 eV of their top, the valence bands have maxima at Γ (one valley), at Γ (one valley, 0.03 eV lower) and at a point near k = (0, 0.22, 0) (2 valleys, 0.18 eV lower). Here k is in the reciprocal axes of the conventional cell. Valleys with a barrier of under 15 meV between them count as one.", "The highest power factor is sought among the dopings of 10¹⁷ to 10²¹ per cm³ that give the coefficient the carriers' own sign, and leave the Fermi level within 0.5 eV of the gap. At 300, 600 and 900 K it is still rising at one of those limits."]}, "run_times": {"this_property": ["r²SCAN+SOC single point with band energies, 2 runs (14 atoms, 45 k-points): 14 s (bands at 55 k-points) and 45 s (bands at 200 k-points) on 16 vCPUs (AMD EPYC).", "BoltzTraP2, band interpolation and Boltzmann transport (14 atoms, 16 bands, 215 irreducible k-points): 6 s on 4 vCPUs (Intel Xeon).", "BoltzTraP2, band interpolation and search for valleys (14 atoms, 16 bands, 215 irreducible k-points): 2 s on 4 vCPUs (Intel Xeon).", "Together these used 16 vCPU-minutes."]}}